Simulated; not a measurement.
{"formula": "YMg2Al6", "space_group": "P6/mmm", "property": "optical response and colour of a metal", "method": {"name": "r²SCAN", "program": "dft", "known_error": "In our tests on 21 metals, its reflectance near 633 nm missed the measured one by 4 percentage points in the median, but by 19 to 28 in copper, TiN and AuAl₂, and in an earlier test by 38 in VN."}, "notes": ["The spectrum is that of independent particles, without local fields or spin–orbit coupling. The free electrons' damping isn't calculated, but taken as 0.1 eV. The transitions between bands are smeared by 0.1 eV, and their lifetimes, which would smooth peaks and dips, are left out.", "A reflectance is a flat surface's at normal incidence, and the colour is that of its mirror reflection in daylight. They and ε are means over polarisations. The film is free-standing and has that mean ε, and the sunlight is AM1.5G. The sphere is far smaller than the wavelength, and a value for a range is a mean over photon energy.", "The lowest plasmon is taken as the first energy at which ε₁ rises through zero with an ε₂ under 2, or under 5 if that zero is sharp. The strongest peak of energy loss can lie far higher. Over 8 eV ε₁ often grazes zero, so the plasmon can be many eV wide, and another zero could have counted. Its energy hasn't been tested against measurement."], "values": {"unscreened_plasma_energy_of_free_electrons_eV": 6.17, "least_unscreened_plasma_energy_over_polarisations_eV": 5.94, "polarisation_of_plasmon_and_onset": "along c", "lowest_plasmon_eV": 14.41, "interband_onset_eV": null, "reflectance_percent": {"450 nm": 73, "550 nm": 71, "633 nm": 71, "650 nm": 71}, "permittivity_at_633_nm": {"ε1": -13, "ε2": 35}, "interband_ε2": {"0.5 eV": 115, "0.75 eV": 39, "1 eV": 30, "1.25 eV": 43, "1.5 eV": 42, "2 eV": 34, "3 eV": 15, "5 eV": 3.7}, "plasmonic_quality_−ε1/ε2_at_633_nm": 0.36, "colour_CIELAB": {"L*": 88, "a*": 0, "b*": -1, "C*": 1}, "sunlight_absorbed_by_an_opaque_piece_percent": 27, "daylight_through_a_10_nm_film_percent": 12, "width_of_hyperbolic_range_eV": 0.0, "absorption_of_a_small_sphere_in_water_um2_per_um3": {"400 to 700 nm": 8.6, "700 to 1350 nm": 3.4}, "mean_interband_ε2_from_800_to_2500_nm": 47}, "structure": {"cell": {"a": 7.949, "c": 3.191}, "sites": [["Y", "1a", 0, 0, 0], ["Mg", "2c", "1/3", "2/3", 0], ["Al", "6k", 0.3367, 0, 0.5]], "relaxed_in": "r²SCAN", "starting_structure": "a calculated one from the Alexandria database"}, "ground_state": {"method": "r²SCAN", "program": "dft", "energy_above_hull_meV_per_atom": 85, "magnetic_order": "none"}, "notes_on_the_results": {"notes": ["The free electrons' plasma energy is 6.17 eV (5.9 across c and 6.6 along c). The plasmon is given for light polarised along c, where the crystal conducts best. That polarisation's ε₁ first rises through zero at 1.11 eV, but with an ε₂ of 37 that is too damped to count as a plasmon. The lowest zero that is sharp, or has little loss, is the plasmon at 14.41 eV.", "Up to 8 eV, the mean ε₂ of the transitions between bands has a local peak of 46 at 1.4 eV. For light polarised along c, the ε₂ of the transitions between bands is already over 1 at 0.3 eV, the lowest energy that is looked at, so no onset is given. A clear window, in which it stays under 1 just above the plasmon, is looked for only where the plasmon lies under 5 eV.", "At 633 nm, by axis, ε is −7.2 + 42i across c and −23 + 21i along c. Depending on the polarisation, it reflects 68% across c and 78% along c, a contrast of 10 points.", "The absorption of a small sphere of it in water has no strong, clear peak between 0.5 and 5 eV, but rises to 69 μm² per μm³ by 5 eV. The sphere's plasmon needs ε₁ near −3.5 and a small ε₂.", "From 1.11 eV to 1.32 eV, ε₁ is negative for one polarisation and positive for another. But to count as hyperbolic it has to be larger in size than ε₂ in both, and no such range is 0.05 eV wide. Within that stretch it comes nearest at 1.20 eV, where ε is −14 + 38i across c and 10 + 50i along c."]}, "run_times": {"this_property": ["r²SCAN single point with independent-particle optics (9 atoms, 504 k-points, 83 bands, k·p interpolation between the k-points): 68 s on 4 vCPUs (AMD EPYC)."]}}